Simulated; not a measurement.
{"formula": "Ba2LaRuO6", "space_group": "R-3", "property": "Mössbauer parameters", "of": {"nucleus": "99Ru"}, "method": {"name": "r²SCAN", "program": "dft", "known_error": "In our tests its isomer shifts missed 11 measured ones by 0.06 mm/s on average, of a range of 1.9."}, "notes": ["The parameters are for atoms at rest. Velocities are for the γ ray of 89.4 keV. The coupling is eQVzz, for the excited level's tabulated quadrupole moment Q of +231 mb (Stone, IAEA, INDC(NDS)-0833, 2021).", "The hyperfine field rests on the calculated magnetic order, leaves out its orbital and dipolar parts, which can be as large, and isn't given as a value. In our tests on two oxides, with parallel spins, it was 0.9 and 2.9 times the measured one.", "The isomer shift is against Ru metal, from the density at the nucleus by a straight line that is fitted to the measured shifts of 11 sites. Four of those are complex ions, which we calculated in salts of our own choice. We haven't compared this nucleus's calculated couplings with measured ones.", "The gradients are those of the magnetic state, whose order, uneven filling of the orbitals or slight distortion can give a site a gradient or an asymmetry that the structure's symmetry forbids.", "The gradient at Ru depends on how its open d shell is filled, which spin–orbit coupling, left out here, can change. In our tests on four salts of Fe with nearly degenerate d orbitals, the splittings were mostly 1.6 to 3 times too large.", "The remaining notes are on the crystal's structure and ground state.", "A measured crystal that otherwise matches it is reported with a distortion to a lower symmetry, which the calculated one lacks.", "r²SCAN can choose the wrong magnetic order, or give one to a crystal that really has none."], "caution": "The crystal's structure or ground state is in some doubt; see the notes after the results.", "structure": {"cell": {"a": 6.085, "c": 14.68}, "sites": [["Ba", "6c", 0, 0, 0.2519], ["La", "3a", 0, 0, 0], ["Ru", "3b", 0, 0, 0.5], ["O", "18f", 0.0333, 0.4721, 0.2434]], "relaxed_in": "r²SCAN", "starting_structure": "a calculated one from the Materials Project"}, "values": {"sites": {"Ru": {"isomer_shift_mm_per_s": 0.08, "quadrupole_coupling_mm_per_s": 0.03, "Vzz_1e21_V_per_m2": 0.33, "asymmetry": 0.07, "Vzz_axis": "along c", "contact_hyperfine_field_T": null}}}, "ground_state": {"method": "r²SCAN", "program": "dft", "energy_above_hull_meV_per_atom": 0, "magnetic_order": "antiferromagnetic"}, "notes_on_the_results": {"notes": ["At Ru the calculation gives a contact hyperfine field of size 50.1 T.", "By Löwdin's projections, Ru's d orbitals hold 5.92 electrons, and dxy + dx²−y² − (dxz + dyz)/2 − dz² is −0.01, with z along the axis of Vzz. These counts move charge from anions to cations, so they compare only between sites with like neighbours, and to about 0.03 electron. A positive imbalance makes Vzz more positive, but uneven p orbitals, which aren't counted, often outweigh it.", "The remaining notes are on the crystal's structure and ground state.", "Without a U, the gap in r²SCAN of a compound with moments on an open d shell can be several times too narrow.", "The ground state leaves out spin–orbit coupling, which is strong on Ru, and can change or remove the moments, and with them the order and any gap."]}, "run_times": {"this_property": ["r²SCAN single point with electric field gradients (20 atoms, 108 k-points, spin-polarised): 39 s on 16 vCPUs (AMD EPYC).", "r²SCAN single point (20 atoms, 108 k-points, spin-polarised): 54 s on 16 vCPUs (AMD EPYC).", "Together these used 25 vCPU-minutes."]}}